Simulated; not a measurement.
{"formula": "Fe3PdP2", "space_group": "Pmc2_1", "property": "altermagnetism and spin splitting", "method": {"name": "r²SCAN", "program": "dft", "known_error": "Its classing of a given order agreed with a second analysis for all 137 antiferromagnets in our tests, so it is as sure as the calculated order and structure."}, "notes": ["The remaining notes are on the crystal's structure and ground state.", "r²SCAN puts the magnetic metals Cr, Fe and Co too low in energy beside many of their compounds, so one that has been made can seem unstable, most of all where that element is among its competing phases.", "r²SCAN can give a metal moments that are too large, or that the real one lacks, and can choose the wrong order."], "values": {"is_altermagnet": false, "largest_spin_moment_within_a_sphere_μB": 2.69, "best_other_order_less_best_altermagnet_meV_per_magnetic_atom": -108}, "structure": {"cell": {"a": 3.638, "b": 6.557, "c": 5.963}, "sites": [["Fe", "2a", 0, 0.0862, 0], ["Fe", "2a", 0, 0.3124, 0.3792], ["Fe", "2b", 0.5, 0.1827, 0.6686], ["Pd", "2b", 0.5, 0.4122, 0.0499], ["P", "2a", 0, 0.3575, 0.7515], ["P", "2b", 0.5, 0.1188, 0.3057]], "relaxed_in": "r²SCAN", "starting_structure": "a guess, made by putting other elements into another crystal's structure, and relaxing or resizing it with learned potentials"}, "ground_state": {"method": "r²SCAN", "program": "dft", "energy_above_hull_meV_per_atom": 52, "magnetic_order": "antiferromagnetic"}, "notes_on_the_results": {"notes": ["In the calculated order, spins are parallel out to 3.19 Å, and opposed in all of the Fe1–Fe1 pairs at 3.64 Å and in all of the Fe2–Fe2 pairs at 3.64 Å. An element's sites are numbered as they come in the structure. The real crystal's pattern can be another.", "It isn't an altermagnet, since a translation takes one spin's atoms to the other's, which makes the two spins' bands the same at every k-point. Of the orders that were searched, the best altermagnet lies 108 meV per magnetic atom higher. That compares the best order of each sort on the structure and k-points of the search's rougher runs, and so leaves out what each gains by relaxing."]}}